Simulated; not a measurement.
{"formula": "ScBC", "space_group": "P6_3/mmc", "property": "Bader charges", "method": {"name": "r²SCAN, with Bader's analysis of the density", "program": "our DFT code", "known_error": "In our tests on over 100 crystals, our DFT code's and VASP's mean charges of an element differed by 0.01 e in the median, and by about 0.3 e at most, in perchlorates, where our DFT code's match a calculation with all the electrons."}, "notes": ["A Bader charge is not an oxidation state: in a salt it's usually smaller, and in an alloy it also counts how the atoms share the space.", "Our own script averages the atoms' charges, and gives any maximum of the density on a bond between two like atoms of a non-metal or metalloid to those atoms.", "Electrons between the atoms, as in an electride, count as an atom's unless the density has a maximum there."], "structure": {"cell": {"a": 2.91, "c": 7.309}, "sites": [["Sc", "2a", 0, 0, 0], ["B", "2c", "1/3", "2/3", 0.25], ["C", "2d", "1/3", "2/3", 0.75]], "relaxed_in": "r²SCAN", "starting_structure": "a calculated one from the Materials Project"}, "values": {"mean_charges_e": {"Sc": 1.35, "B": 0.99, "C": -2.33}, "mean_basin_volumes_Å3": {"Sc": 9.5, "B": 5.1, "C": 12.2}}, "ground_state": {"method": "r²SCAN", "program": "our DFT code", "energy_above_hull_meV_per_atom": 45, "magnetic_order": "none"}, "run_times": {"this_property": ["Our DFT code, r²SCAN single point with Bader charges (6 atoms, 2,023 k-points): 9 s on 4 vCPUs (AMD EPYC)."]}}